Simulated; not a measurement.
{"formula": "Zr8Ir", "space_group": "I4/mmm", "property": "relaxed structure and formation energy", "method": {"name": "r²SCAN", "program": "dft", "known_error": "On alloys and other crystals with few anions or none in our tests, it missed measured formation enthalpies by 0.05 eV per atom and volumes by 1.5% on average. Its competing phases and elements may have used any of our builds. Put on one zero, their energies agreed within 0.13 meV per atom in nine of ten, but about one magnetic run in fifty ended in another state."}, "notes": ["A learned potential took the relaxation's first steps, and DFT finished it. No distortion of lower symmetry was looked for, except any that an order of spins or orbitals brings, so the crystal may be unstable against one.", "The values with spin–orbit coupling rest on a further run, with no atom moved. All the others leave it out.", "The hull is built from a list of measured and predicted phases of these elements, in the same method. Most of those were relaxed by a learned potential and then loosely by DFT, which in a few left the potential's cell as it was.", "In our tests the cohesive energies of 22 transition metals missed by 0.4 eV per atom on average, and a compound carries its elements' errors in proportion.", "The states at the Fermi level are averaged over about 0.1 eV.", "A label such as Zr1 counts that element's sites, in the structure's order.", "The formation energy is relative to ω-Zr (lower in r²SCAN than its usual form) and fcc Ir.", "Our list of phases has no other structure of this formula, so none was compared."], "structure": {"cell": {"a": 10.832, "c": 3.317}, "sites": [["Zr", "8h", 0.3451, 0.3451, 0], ["Zr", "8i", 0.3335, 0, 0], ["Ir", "2a", 0, 0, 0]], "relaxed_in": "r²SCAN", "before_relaxation": {"source": "a calculated one from the Alexandria database", "space_group": "I4/mmm", "cell": {"a": 10.725, "c": 3.398}, "sites": [["Zr", "8h", 0.3449, 0.3449, 0], ["Zr", "8i", 0.3343, 0, 0], ["Ir", "2a", 0, 0, 0]]}}, "values": {"formation_energy_eV_per_atom": -0.131, "energy_above_hull_meV_per_atom": 124, "cohesive_energy_eV_per_atom": 5.98, "band_gap_eV": 0.0, "states_at_fermi_level_per_eV_per_atom": 1.37, "unenhanced_sommerfeld_coefficient_mJ_per_K2_per_mol_of_atoms": 3.24, "density_g_per_cm3": 7.87, "volume_Å3_per_atom": 21.62, "magnetic_order": "none", "formation_energy_with_spin_orbit_eV_per_atom": -0.13, "band_gap_with_spin_orbit_eV": 0.0, "states_at_fermi_level_with_spin_orbit_per_eV_per_atom": 1.38, "dimensions_of_bonding": 3, "is_polar": false, "nearest_neighbours_Å": {"Zr–Ir": 2.9, "Zr–Zr": 3.04}, "neighbours": {"Zr1": "2 Ir at 2.90 Å and 12 Zr at 3.05 to 3.74 Å", "Zr2": "13 Zr at 3.04 to 3.74 Å and 1 Ir at 3.61 Å", "Ir": "8 Zr at 2.90 Å and 2 Ir at 3.32 Å"}, "lowest_mixture_of_other_formulas": [{"formula": "Zr", "share_of_atoms": 0.667}, {"formula": "Zr2Ir", "space_group": "Pnma", "share_of_atoms": 0.333, "formation_energy_eV_per_atom": -0.765, "structure_is_from": "Alexandria"}], "energy_above_that_mixture_meV_per_atom": 124}, "notes_on_the_results": {"notes": ["No lower state came from starting with parallel or opposed spins."]}, "run_times": {"relaxation_and_ground_state": ["The learned potential PET-MAD, first guess at the structure, which DFT may not use (9 atoms): 10 s on 4 vCPUs (AMD EPYC).", "r²SCAN single point, 15 runs: from 11 s (9 atoms, 192 k-points, light settings) to 55 s (18 atoms, 96 k-points, spin-polarised, light settings) on 4 vCPUs (Intel Xeon), summing to 8.3 min.", "r²SCAN single point, 2 runs (spin-polarised, light settings): 15 s (9 atoms, 192 k-points) and 49 s (18 atoms, 96 k-points) on 16 vCPUs (AMD EPYC).", "r²SCAN relaxation (9 atoms, 192 k-points, 7 steps): 30 s on 4 vCPUs (Intel Xeon).", "r²SCAN relaxation (9 atoms, 648 k-points, 7 steps): 9 s on 16 vCPUs (AMD EPYC).", "r²SCAN single point with band energies (9 atoms, 375 k-points, bands at 130 k-points): 7 s on 16 vCPUs (AMD EPYC).", "r²SCAN single point with density of states (9 atoms, 135 k-points, 1,080-point k-mesh for the density of states): 30 s on 4 vCPUs (Intel Xeon).", "r²SCAN+SOC single point with density of states (9 atoms, 135 k-points, 1,080-point k-mesh for the density of states): 27 s on 16 vCPUs (Intel Xeon).", "Together these used 66 vCPU-minutes."]}}